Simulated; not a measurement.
{"formula": "MoP4O12", "space_group": "C2/c", "property": "refractive index and optical absorption", "method": {"name": "r²SCAN+U by independent particles, moved to HSE06's gap, without excitons, local fields, phonons or spin–orbit coupling", "program": "dft", "known_error": "We have no test on magnets, and in our tests on 54 other crystals with direct gaps over 1.2 eV, it missed the refractive index measured below the gap by 3% on average."}, "notes": ["In a magnet one shift for all transitions is crude, and those within an ion's own shell, which colour many such crystals, are missing.", "The onsets share the error of HSE06's gap. In our one test on a magnet of a 4d or 5d metal HSE06's gap was about 2 eV wider than the measured one, and in 44 magnetic insulators of 3d metals it missed by 0.7 eV on average.", "Coordinates of k are in the reciprocal axes of the conventional cell.", "The remaining notes are on the crystal's structure and ground state.", "The gap in r²SCAN+U may be too narrow, but a U on Mo or W can also open a gap in a crystal that is really a metal.", "r²SCAN+U can choose the wrong magnetic order, or give one to a crystal that really has none."], "caution": "Some of these results are doubtful; see the notes after them.", "values": {"refractive_index_at_long_wavelengths": 1.76, "electronic_permittivity": 3.08, "refractive_index_at_589_nm": 1.83, "refractive_index_at_589_nm_by_polarisation": {"at 39° from c": 1.73, "along b": 1.75, "at 11° from a": 1.99}, "birefringence_at_long_wavelengths": 0.146, "birefringence_at_589_nm": 0.257, "abbe_number": null, "onset_of_direct_absorption_at_1_per_μm_eV": 2.58, "onset_above_band_gap_eV": 0.37, "onset_of_direct_absorption_at_10_per_μm_eV": 3.07, "direct_absorption_at_589_nm_per_μm": 0, "efficiency_of_an_ideal_solar_cell_0.5_μm_thick_by_direct_absorption_percent": 8.9}, "structure": {"cell": {"a": 11.911, "b": 8.335, "c": 9.956, "beta": 117.98}, "sites": [["Mo", "4c", 0.25, 0.25, 0], ["P", "8f", -0.0128, 0.2381, 0.0252], ["P", "8f", 0.1805, 0.0024, 0.6993], ["O", "8f", 0.0369, 0.3804, 0.4099], ["O", "8f", 0.0533, 0.0947, 0.1499], ["O", "8f", 0.0658, 0.2451, 0.9391], ["O", "8f", 0.1435, 0.1503, 0.5875], ["O", "8f", 0.2229, 0.0611, 0.8586], ["O", "8f", 0.2248, 0.4025, 0.8224]], "relaxed_in": "r²SCAN+U (U = 2.7 eV on Mo)", "starting_structure": "a calculated one from the Materials Project"}, "ground_state": {"method": "r²SCAN+U", "program": "dft", "energy_above_hull_meV_per_atom": 33, "magnetic_order": "antiferromagnetic"}, "notes_on_the_results": {"notes": ["Every transition is moved up by 0.33 eV, which makes the least direct gap 2.23 eV, as in HSE06. That is also its band gap, to within 0.02 eV.", "The transition across r²SCAN+U's least direct gap, at the zone-boundary point k = (0.5, 0.5, −0.5), is forbidden or nearly so: its Kane energy 2|p|²/m is under 0.01 eV. No transition at that point up to 3.0 eV higher has a mean Kane energy of 1 eV.", "Direct absorption that is under 1 per μm, but can still matter in a thick piece, begins at the least direct gap of 2.23 eV.", "Some polarisation reaches 1 per μm at 2.57 eV, and at 3.41 eV all of them do, a spread of 0.83 eV. The first polarisation lies at 16° from a and the last at 42° from c, 88° apart.", "Up to 9 eV, the mean ε₂, smoothed by 0.1 eV, has 6 peaks, of which the lowest in energy and the most prominent are 0.88 at 3.1 eV, 1.1 at 4.3 eV, 1.3 at 6.2 eV and 1.5 at 8.2 eV.", "The mean index rises by 0.1794 from 656 to 486 nm, for an Abbe number of 4.6, which doesn't count, since the crystal absorbs at or near those wavelengths.", "Sunlight (AM1.5G) offers 10.3 mA/cm² above the band gap of 2.22 eV, of which a film 500 nm thick on a mirror, with no reflection at its front, absorbs 5.1. With only the radiative loss of a perfect absorber with that gap, a film's efficiency would be 8.9%.", "HSE06 can hold up moments and open a false gap in a compound of a 4d or 5d metal that is really a metal, as many ruthenates and molybdates are.", "The remaining notes are on the crystal's structure and ground state.", "Another structure of this formula, one from the Materials Project in space group C2/c too but with its atoms arranged differently, lies 23 meV per atom below the crystal."]}, "run_times": {"this_property": ["HSE06 single point with band energies, 2 runs (34 atoms, 18 k-points, spin-polarised): 55 s (bands at 5 k-points) and 83 s (bands at 7 k-points) on 16 vCPUs (AMD EPYC).", "PBEsol+U single point, 2 runs (34 atoms, 9 k-points, spin-polarised): 14 to 16 s each on 4 vCPUs (Intel Xeon).", "PBEsol+U search for the lowest filling of the orbitals (34 atoms, 9 k-points, spin-polarised, light settings): 2.6 min on 4 vCPUs (Intel Xeon).", "r²SCAN+U single point with independent-particle optics (34 atoms, 100 k-points, 212 bands, k·p interpolation between the k-points, spin-polarised): 4.2 min on 16 vCPUs (Intel Xeon).", "r²SCAN+U single point with independent-particle optics (34 atoms, 100 k-points, 1 k-point for the optics, 58 empty bands, spin-polarised): 2.8 min on 16 vCPUs (Intel Xeon).", "Together these used 2.7 vCPU-hours."]}}